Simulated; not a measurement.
{"material": "amorphous SiO₂/largely crystalline HfO₂ with an oxide layer of 75% Tl and 25% Al", "family": "dipole layers between amorphous silica and largely crystalline hafnia", "design": {"dopant": "Al", "codopant": "Tl", "share": 75}, "added_cations_1e14_per_cm2": {"Al": 1.81, "Tl": 5.44}, "method": "Learned potentials made this structure. NEP89 quenched the two films, and PET-MAD relaxed them, and then, with every mass set to 25 u, melted the middle of the stack at 5000 K, held it at 3200 K for 4.5 ps, cooled it to 1400 K in 9 ps and then to 100 K, and relaxed it. r²SCAN at 500 eV (PAW, Γ point, dipole correction) then relaxed it for up to 12 steps, towards 0.12 eV/Å. Atoms tagged 0 stayed where the potentials put them, and those tagged 2 moved as one body. The undoped stacks' and crystalline oxides' values were calculated beforehand in the DFT code, with the same PAW files. A threshold shift is the vacuum step of a blank, which is the same stack with a layer of HfO₂, less this stack's.", "check_against_measurements": "This method missed its check: for six elements, differences between mean shifts were 0.32 V off, where 0.25 was allowed and predicting no change gives 0.44. That supports a large change's direction, and not its size. The other quantities are unchecked. Measured with Al alone, in other stacks: +40 mV for each 10¹⁴/cm² (Suarez-Segovia et al., IEEE Electron Device Letters), and +0.12 V for 0.56 nm of its oxide (Zheng et al., IEEE Transactions on Electron Devices, 2022). No measured shift was compared for Tl.", "limits": "There is no silicon channel, gate metal or fixed charge, and the layer was put at the interface by hand. The potentials have no explicit long-range electrostatics. PET-MAD's energies favour large dipoles more than r²SCAN's do, so it probably exaggerates differences between layers. The slab's free faces can set its gap. The melt's height is fixed by an assumed volume for each oxide, which the added thickness mostly repeats.", "note": "This is one small glass. Its step scatters from glass to glass by 0.6 to 1.2 V, depending on the layer, so only the mean of many is a prediction. A state's shares are as the DFT code divides it among the atoms, and another division would give other shares.", "zero_of_the_shifts": "The blank only adds HfO₂ to HfO₂, which should shift nothing, yet its vacuum step lies 0.26 ± 0.05 V from that of the stack with no layer, for an unknown cause. So the zero of these shifts is unsure by about that much, and those from the blank were mostly more negative than the measured ones.", "threshold_shift_of_all_cells_V": {"mean": -1.077, "standard_error": 0.091, "cells": 123, "mean_from_the_stack_with_no_layer": -0.815}, "r2SCAN": {"vacuum_step_hafnia_less_silica_eV": 2.761, "slab_gap_eV": 0.982, "highest_filled_state_shares": {"O": 0.67, "Si": 0.03, "Hf": 0.01, "Tl": 0.29, "Al": 0.0}, "lowest_empty_state_shares": {"O": 0.57, "Si": 0.24, "Hf": 0.0, "Tl": 0.18, "Al": 0.0}, "threshold_shift_V": -4.178, "largest_force_left_eV_per_angstrom": 0.089, "dopants": {"Al": {"effective_coordination_number": 3.94, "oxygen_bond_angstrom": 1.781, "share_of_its_oxygens_on_Si": 0.57, "share_of_its_oxygens_on_Hf": 0.43}, "Tl": {"effective_coordination_number": 3.65, "oxygen_bond_angstrom": 2.625, "share_of_its_oxygens_on_Si": 0.73, "share_of_its_oxygens_on_Hf": 0.41}}, "Si_O_Si_bridges": 43, "oxygens_on_one_Si": 10, "O_O_bonds": 0}, "structure_from_the_learned_potentials": {"cell_angstrom": [10.5, 10.5, 29.0], "elements": "O O O O O O Si O O O O O Si Si O O Si O O Si O O Si Si O O O Si O Si Si O O O O O Si O O O Si O O Si Si Si O Si Si Si Si Si O O Si Si O O O O O Si O O Si O O O O O O O Hf O Hf Hf O Hf Hf Hf O Hf O O O O O O O Hf Hf O Hf Hf O O O O Hf O O O Hf O O O O Hf O O O O O Hf O O O Hf Hf Hf O Hf O O O Hf Hf O O O O O O O O O O Hf Hf O O O Hf O Tl O Tl O Tl Al O O O Tl Tl O Tl Al", "tags": "11011101000011110100001111110101011001101010001011111001111110011000000121112121222212212121211121221121211211122111211112222122112212222121112211111111111111", "positions_angstrom": [[7.857, 3.224, 11.61], [0.182, 9.574, 13.954], [5.738, 10.232, 6.355], [3.647, 6.165, 13.786], [1.59, 4.952, 16.381], [4.032, 0.216, 10.906], [6.43, 6.566, 7.583], [10.238, 4.937, 14.558], [1.25, 0.537, 7.468], [0.655, 1.933, 5.348], [3.642, 8.702, 6.793], [6.142, 5.999, 9.105], [4.68, 3.255, 12.165], [5.357, 7.216, 10.068], [10.036, 1.397, 9.17], [4.61, 6.135, 16.198], [0.728, 7.141, 7.984], [2.208, 1.619, 9.568], [9.621, 7.134, 5.438], [8.644, 1.46, 8.322], [10.139, 5.967, 7.742], [3.02, 0.403, 5.675], [4.027, 7.21, 15.098], [9.78, 8.724, 12.946], [3.57, 4.418, 11.822], [7.157, 0.631, 10.911], [4.972, 6.493, 11.429], [0.247, 4.19, 15.936], [0.461, 9.756, 5.242], [3.606, 6.063, 12.221], [0.999, 1.764, 8.505], [2.463, 7.073, 11.58], [2.16, 6.698, 7.332], [0.882, 7.165, 9.567], [5.466, 2.8, 10.73], [4.944, 6.432, 6.869], [1.363, 0.512, 5.852], [7.601, 2.451, 9.125], [8.27, 9.248, 12.36], [7.773, 0.113, 8.096], [3.1, 0.193, 9.627], [8.379, 9.39, 5.926], [5.821, 3.825, 13.143], [7.14, 9.61, 6.983], [4.124, 10.233, 6.733], [3.674, 7.267, 7.504], [2.95, 10.15, 13.416], [10.28, 2.947, 6.333], [8.996, 5.959, 14.46], [6.841, 9.692, 11.664], [1.51, 8.096, 10.741], [7.03, 2.222, 10.634], [0.466, 2.662, 15.399], [0.056, 8.493, 7.389], [9.87, 8.713, 5.936], [4.137, 0.26, 12.568], [0.204, 8.53, 11.583], [9.438, 7.25, 13.536], [5.189, 8.195, 14.643], [8.401, 6.256, 15.899], [5.649, 10.093, 12.7], [9.252, 5.818, 6.385], [8.962, 2.128, 6.871], [6.282, 8.514, 10.544], [7.452, 3.7, 13.182], [9.746, 4.379, 5.742], [3.961, 7.389, 9.099], [6.796, 8.162, 7.646], [7.65, 5.815, 6.791], [4.055, 0.388, 8.226], [0.745, 3.134, 7.648], [2.149, 9.383, 9.898], [5.188, 6.637, 22.227], [8.767, 1.635, 20.028], [5.183, 0.413, 18.594], [8.559, 5.716, 18.088], [5.187, 2.753, 23.701], [6.937, 8.276, 19.631], [3.438, 4.049, 23.331], [1.803, 0.286, 18.401], [1.688, 2.754, 23.703], [6.939, 9.3, 23.328], [10.438, 0.27, 21.942], [6.938, 2.799, 21.746], [1.72, 9.395, 19.881], [5.19, 8.005, 23.698], [5.188, 10.446, 23.753], [5.15, 1.693, 20.144], [3.436, 2.798, 21.746], [1.81, 5.76, 18.267], [3.438, 9.3, 23.328], [8.624, 6.858, 19.996], [6.936, 4.049, 23.33], [10.406, 2.976, 19.59], [5.206, 6.903, 20.036], [8.768, 4.201, 19.611], [3.438, 0.271, 21.939], [3.527, 4.471, 18.085], [8.686, 6.636, 22.228], [10.441, 8.05, 21.742], [6.872, 9.748, 18.09], [8.656, 9.366, 19.88], [10.438, 9.297, 23.33], [1.697, 1.638, 20.082], [3.439, 5.522, 21.941], [6.834, 4.531, 17.962], [5.217, 9.461, 20.007], [1.687, 6.635, 22.226], [0.201, 1.738, 18.005], [5.196, 4.209, 19.846], [6.861, 1.727, 18.2], [8.688, 8.004, 23.699], [8.687, 10.446, 23.758], [6.928, 3.187, 19.569], [3.503, 1.702, 18.141], [10.458, 6.762, 18.137], [10.439, 2.797, 21.748], [8.624, 0.322, 18.4], [10.424, 8.226, 19.604], [3.441, 3.087, 19.596], [3.554, 9.717, 18.112], [5.189, 1.386, 22.228], [3.439, 8.049, 21.744], [1.688, 5.195, 23.754], [5.187, 5.195, 23.755], [5.163, 5.748, 18.242], [1.688, 1.386, 22.23], [8.689, 2.755, 23.703], [2.617, 8.036, 15.307], [1.52, 4.187, 19.546], [8.684, 5.195, 23.757], [6.936, 5.522, 21.941], [1.675, 6.893, 20.117], [6.941, 8.05, 21.743], [1.687, 8.004, 23.697], [6.94, 0.274, 21.94], [1.689, 10.445, 23.756], [3.459, 8.326, 19.676], [10.437, 4.049, 23.332], [10.438, 9.73, 18.199], [3.365, 7.01, 18.203], [6.896, 7.058, 18.013], [8.69, 1.387, 22.231], [10.436, 5.522, 21.943], [4.315, 3.57, 8.599], [7.978, 5.233, 13.344], [3.699, 3.719, 15.698], [9.789, 4.23, 17.246], [10.347, 2.025, 13.098], [1.883, 9.54, 14.782], [8.095, 2.639, 14.141], [4.115, 1.895, 12.808], [8.899, 0.671, 16.381], [7.171, 8.5, 15.711], [6.684, 1.297, 15.567], [1.477, 0.161, 16.13], [8.892, 5.994, 10.976], [0.045, 1.211, 16.286]]}, "structure_after_r2SCAN": {"cell_angstrom": [10.5, 10.5, 29.0], "elements": "O O O O O O Si O O O O O Si Si O O Si O O Si O O Si Si O O O Si O Si Si O O O O O Si O O O Si O O Si Si Si O Si Si Si Si Si O O Si Si O O O O O Si O O Si O O O O O O O Hf O Hf Hf O Hf Hf Hf O Hf O O O O O O O Hf Hf O Hf Hf O O O O Hf O O O Hf O O O O Hf O O O O O Hf O O O Hf Hf Hf O Hf O O O Hf Hf O O O O O O O O O O Hf Hf O O O Hf O Tl O Tl O Tl Al O O O Tl Tl O Tl Al", "tags": "11011101000011110100001111110101011001101010001011111001111110011000000121112121222212212121211121221121211211122111211112222122112212222121112211111111111111", "positions_angstrom": [[7.727, 3.294, 11.459], [0.13, 9.566, 13.851], [5.738, 10.232, 6.355], [3.336, 5.888, 13.676], [1.481, 4.881, 16.129], [4.037, 0.158, 10.863], [6.43, 6.566, 7.583], [10.164, 4.915, 14.238], [1.25, 0.537, 7.468], [0.655, 1.933, 5.348], [3.642, 8.702, 6.793], [6.142, 5.999, 9.105], [4.59, 3.241, 12.049], [5.344, 7.209, 10.085], [10.038, 1.388, 9.157], [4.572, 6.109, 15.945], [0.728, 7.141, 7.984], [2.215, 1.633, 9.551], [9.621, 7.134, 5.438], [8.644, 1.46, 8.322], [10.139, 5.967, 7.742], [3.02, 0.403, 5.675], [3.896, 7.073, 14.817], [9.743, 8.769, 12.81], [3.479, 4.386, 11.574], [7.08, 0.659, 10.799], [4.924, 6.419, 11.388], [0.136, 4.158, 15.648], [0.461, 9.756, 5.242], [3.513, 6.028, 12.131], [0.999, 1.764, 8.505], [2.462, 7.134, 11.495], [2.16, 6.698, 7.332], [0.885, 7.162, 9.551], [5.357, 2.778, 10.606], [4.944, 6.432, 6.869], [1.363, 0.512, 5.852], [7.583, 2.465, 9.043], [8.249, 9.323, 12.234], [7.773, 0.113, 8.096], [3.104, 0.198, 9.602], [8.379, 9.39, 5.926], [5.713, 3.865, 13.0], [7.14, 9.61, 6.983], [4.124, 10.233, 6.733], [3.674, 7.267, 7.504], [2.883, 10.13, 13.298], [10.28, 2.947, 6.333], [8.954, 5.986, 14.23], [6.795, 9.747, 11.619], [1.496, 8.154, 10.687], [6.932, 2.249, 10.52], [0.379, 2.621, 15.11], [0.056, 8.493, 7.389], [9.87, 8.713, 5.936], [4.101, 0.255, 12.528], [0.183, 8.659, 11.447], [9.413, 7.238, 13.239], [4.985, 7.898, 14.007], [8.388, 6.333, 15.645], [5.647, 10.188, 12.673], [9.252, 5.818, 6.385], [8.962, 2.128, 6.871], [6.23, 8.524, 10.534], [7.348, 3.764, 13.035], [9.746, 4.379, 5.742], [3.961, 7.389, 9.099], [6.796, 8.162, 7.646], [7.65, 5.815, 6.791], [4.055, 0.388, 8.226], [0.745, 3.134, 7.648], [2.131, 9.4, 9.78], [5.11, 6.591, 21.955], [8.684, 1.595, 19.755], [5.104, 0.369, 18.343], [8.475, 5.692, 17.816], [5.109, 2.707, 23.428], [6.856, 8.236, 19.367], [3.36, 4.003, 23.058], [1.726, 0.259, 18.175], [1.61, 2.707, 23.431], [6.861, 9.254, 23.056], [10.36, 0.224, 21.67], [6.86, 2.753, 21.474], [1.636, 9.352, 19.619], [5.112, 7.959, 23.426], [5.11, 10.399, 23.48], [5.076, 1.665, 19.864], [3.358, 2.752, 21.474], [1.734, 5.728, 18.024], [3.36, 9.253, 23.056], [8.544, 6.823, 19.709], [6.858, 4.003, 23.058], [10.33, 2.927, 19.379], [5.127, 6.871, 19.758], [8.719, 4.162, 19.311], [3.36, 0.225, 21.666], [3.444, 4.438, 17.82], [8.608, 6.589, 21.956], [10.363, 8.004, 21.47], [6.787, 9.715, 17.818], [8.575, 9.332, 19.607], [10.36, 9.251, 23.057], [1.631, 1.6, 19.814], [3.361, 5.476, 21.669], [6.762, 4.492, 17.693], [5.137, 9.428, 19.743], [1.609, 6.589, 21.954], [0.126, 1.735, 17.745], [5.124, 4.176, 19.567], [6.794, 1.698, 17.924], [8.61, 7.958, 23.427], [8.609, 10.4, 23.485], [6.862, 3.152, 19.306], [3.432, 1.686, 17.863], [10.386, 6.712, 17.863], [10.361, 2.751, 21.476], [8.542, 0.276, 18.149], [10.343, 8.181, 19.337], [3.369, 3.052, 19.341], [3.47, 9.69, 17.855], [5.111, 1.34, 21.956], [3.361, 8.002, 21.472], [1.61, 5.149, 23.481], [5.109, 5.149, 23.483], [5.095, 5.713, 17.991], [1.61, 1.339, 21.958], [8.611, 2.708, 23.431], [2.542, 7.976, 15.093], [1.433, 4.14, 19.268], [8.606, 5.149, 23.484], [6.858, 5.475, 21.668], [1.597, 6.85, 19.833], [6.863, 8.004, 21.471], [1.609, 7.957, 23.425], [6.862, 0.227, 21.668], [1.611, 10.398, 23.484], [3.38, 8.284, 19.413], [10.359, 4.003, 23.06], [10.36, 9.698, 17.934], [3.286, 6.976, 17.93], [6.81, 7.024, 17.737], [8.612, 1.34, 21.959], [10.358, 5.475, 21.67], [3.839, 4.008, 8.949], [7.864, 5.306, 13.138], [3.554, 3.537, 15.566], [9.58, 4.196, 16.845], [10.264, 2.146, 12.879], [1.823, 9.504, 14.656], [8.042, 2.724, 13.969], [4.006, 1.899, 12.685], [8.833, 0.628, 16.108], [6.886, 8.44, 15.368], [6.651, 1.329, 15.404], [1.434, 0.168, 15.932], [8.776, 6.042, 10.899], [-0.027, 1.184, 16.059]]}, "run_times": ["melt and quench of 2 cells with the learned potential PET-MAD, 64 runs (158 atoms): 2,006 to 5,754 s each on 4 vCPUs (AMD EPYC, Intel Xeon).", "r²SCAN relaxation, 123 runs (158 atoms): 98 to 1,261 s each on 16 vCPUs (AMD EPYC, Intel Xeon).", "HSE06 single point, 4 runs (158 atoms): 378 to 661 s each on 16 vCPUs (AMD EPYC, Intel Xeon)."]}